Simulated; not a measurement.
{"formula": "BaRhF6", "space_group": "R-3m", "property": "band gap and magnetic moments under pressure", "method": {"name": "r²SCAN, from cells of slightly less and more volume with the shape and atoms relaxed, at 0 K", "program": "dft", "known_error": "In our tests of r²SCAN on nine mostly stiff crystals without moments, the gap's dE/d ln V was on average 1.0 eV from the measured one and its dE/dP 7 meV per GPa, though a soft crystal's error per GPa can be many times that, and those tests say nothing of a magnet's slopes."}, "notes": ["The remaining notes are on the crystal's structure and ground state.", "r²SCAN can choose the wrong magnetic order, or give one to a crystal that really has none."], "caution": "Some of these results are doubtful; see the notes after them.", "values": {"gap_slope_with_pressure_meV_per_GPa": -11.2, "gap_slope_with_log_volume_eV": 0.64, "least_direct_gap_slope_with_log_volume_eV": 0.64, "log_moment_slope_with_log_volume": 0.07, "hydrostatic_bulk_modulus_GPa": 57.3}, "structure": {"cell": {"a": 7.473, "c": 7.204}, "sites": [["Ba", "3a", 0, 0, 0], ["Rh", "3b", 0, 0, 0.5], ["F", "18h", 0.1172, 0.8828, 0.6626]], "relaxed_in": "r²SCAN", "starting_structure": "a calculated one from the Materials Project"}, "ground_state": {"method": "r²SCAN", "program": "dft", "energy_above_hull_meV_per_atom": 0, "band_gap_eV": 0.41, "magnetic_order": "ferromagnetic", "kind_of_order_is_decided_in_this_method": false}, "notes_on_the_results": {"notes": ["With 2% less and more volume (steps of 0.02 in ln V), and the shape and atoms relaxed, in the same magnetic order, the pressure changes by +1.22 and −1.07 GPa, which is a bulk modulus of 57.3 GPa. Each 1% of volume changes a by 0.35% and c by 0.29%.", "The r²SCAN gap changes by −13 meV when squeezed and by +13 meV when stretched, so dE/d ln V is 0.64 eV and dE/dP is −11.2 meV per GPa.", "The gap stays direct, so the least direct gap has nearly the same slope.", "The integral of the spin density's size, which is 0.14 μB per atom, changes by −0.13% when squeezed and by +0.13% when stretched, so d ln m/d ln V is 0.07. The net moment doesn't change.", "Its elastic constants didn't settle whether the structure is mechanically stable, and these results are for it with its symmetry kept.", "A slope of under 1 eV in the volume is within the method's error, so even its sign is unsure.", "The remaining notes are on the crystal's structure and ground state.", "The magnetic order is undecided, since the lowest states are too close to rank with confidence.", "A distortion to a lower symmetry strains the crystal by up to 2.3% and shifts atoms by up to 0.02 Å, which is averaged out in the structure that is given.", "Without a U, the gap in r²SCAN of a compound with moments on an open d shell can be several times too narrow.", "The ground state leaves out spin–orbit coupling, which is strong on Rh, and can change or remove the moments, and with them the order and any gap."]}, "run_times": {"this_property": ["r²SCAN relaxation in a fixed cell, 9 runs (8 atoms, 360 k-points, spin-polarised): from 8 s (1 step) to 26 s (5 steps) on 16 vCPUs (AMD EPYC), summing to 2.5 min.", "r²SCAN single point with band energies, 3 runs (8 atoms, 360 k-points, bands at 72 k-points, spin-polarised): 12 to 13 s each on 16 vCPUs (AMD EPYC), summing to 37 s.", "Together these used 50 vCPU-minutes."]}}